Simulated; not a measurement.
{"formula": "Ca3Pd7P4", "space_group": "C2/m", "property": "orbital make-up of the electronic states", "method": {"name": "r²SCAN, with Löwdin's projections of the states", "program": "our DFT code", "known_error": "In our tests on 61 crystals, our DFT code and VASP agreed within 0.05 eV on a centre and 1 point on a share nine times in ten, but another choice of orbitals often changes a share by 10 to 60% of itself, and typically moves a centre by 0.1 eV, or by 0.3 for an early metal's d and 0.7 for a metal's p."}, "notes": ["Our DFT code projects the states on free atoms' orbitals, made orthogonal by Löwdin's method, and our own script averages over energy, so counts and shares are approximate.", "A shell's centre is the mean energy of the middle 80% of its filled states, over all its element's atoms, and its marks are the means around their 10% and 90% points. Its count includes its share of the bonds, so a formally empty shell has one too.", "Energies are from the Fermi level, and states are counted down to −12 eV, or −17 for P 3p. A shell may have gaps between its marks, so its centre is a mean and needn't be a level. Weight in a distant band can pull a mark far out, and the centre too.", "Densities of states are of both spins, and are converged to about 5%, except beside narrow peaks and in dips. Those at the Fermi level are averaged over about 0.1 eV, so beside a steep edge they take in its tail.", "The rest of the states lies in shells that aren't named, such as most elements' outer s, or in no orbital, as between the atoms. Most metals' empty p shells aren't projected on, so their neighbours' counts and shares take in part of that weight.", "The empty d shell of Ca is projected on for the shares, and not for the counts.", "The d shell of Ca is wide enough to take in part of the neighbours' states, so its weight at the Fermi level can be too high."], "structure": {"cell": {"a": 15.393, "b": 4.018, "c": 9.342, "beta": 125.5}, "sites": [["Ca", "2a", 0, 0, 0], ["Ca", "4i", 0.3263, 0, 0.3269], ["Pd", "2c", 0, 0, 0.5], ["Pd", "4i", 0.1738, 0, 0.4175], ["Pd", "4i", 0.3022, 0, 0.9621], ["Pd", "4i", 0.4906, 0, 0.7271], ["P", "4i", 0.1067, 0, 0.8194], ["P", "4i", 0.3333, 0, 0.7302]], "relaxed_in": "r²SCAN", "starting_structure": "a calculated one from the Open Quantum Materials Database"}, "values": {"filled_shells": {"Pd 4d": {"electrons_per_atom": 9.3, "centre_eV": -3.45, "lower_mark_eV": -5.5, "upper_mark_eV": -1.7}, "P 3p": {"electrons_per_atom": 4.0, "centre_eV": -4.07, "lower_mark_eV": -6.2, "upper_mark_eV": -0.7}}, "states_at_the_fermi_level_per_eV_per_atom": 0.45, "mean_states_per_eV_per_atom_in_ranges_from_the_fermi_level": {"−1.5 to 0 eV": 0.46, "−0.3 to 0 eV": 0.39, "0 to 0.3 eV": 0.6, "0 to 1.5 eV": 0.33}, "shares_at_the_fermi_level_percent": {"Pd 4d": 42, "P 3p": 36, "Ca 3d": 11, "the rest": 11}, "states_at_the_fermi_level_per_eV_per_atom_of_its_element": {"Ca 3d": 0.23, "Pd 4d": 0.37, "P 3p": 0.57}}, "ground_state": {"method": "r²SCAN", "program": "our DFT code", "energy_above_hull_meV_per_atom": 45, "magnetic_order": "none"}, "notes_on_the_results": {"notes": ["Within 1.5 eV of the Fermi level the density of states, per eV and atom and averaged over about 0.1 eV, is highest (0.64) at +0.25 eV. Within 1.5 eV of the Fermi level it is lowest (0.17) at +1.00 eV."]}, "run_times": {"this_property": ["Our DFT code, r²SCAN single point with density of states, 2 runs (14 atoms, 10×10×10 k-mesh, 18×18×18 k-mesh for the density of states): 3.3 to 3.6 min each on 16 vCPUs (AMD EPYC).", "Of these, the runs added for the analysis of the shells (methods run: r²SCAN) used 52 vCPU-minutes.", "Of these, the runs added for the analysis of the Fermi level (methods run: r²SCAN) used 58 vCPU-minutes.", "A calculation may also rest on runs that weren't added for it."]}}